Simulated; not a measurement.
{"formula": "Pd7Cu4Zn", "space_group": "P-3m1", "property": "plasma frequency and Fermi velocity", "method": {"name": "r²SCAN", "program": "The DFT code and BoltzTraP2 26.3.1", "known_error": "In our tests on 28 metals, its plasma frequencies missed the measured ones by 13% in the median and were mostly too high, most of all in the magnets Fe and FeSn, at 1.7 and 2.6 times the measured."}, "notes": ["BoltzTraP2 interpolated the bands from 2719 irreducible k-points. The sums over the Fermi surface are at 300 K, without spin–orbit coupling. The plasma frequency is Drude's, unscreened. All electrons are taken to have one mean free path λ, which isn't calculated. Correlations that make electrons heavier are left out."], "values": {"plasma_frequency_eV": 4.06, "rms_fermi_velocity_1e5_m_per_s": 4.63, "resistivity_times_mean_free_path_1e-16_ohm_m2": 15.7, "lowest_plasma_frequency_eV": 3.64, "highest_plasma_frequency_eV": 4.8, "resistivity_times_mean_free_path_along_best_axis_1e-16_ohm_m2": 13.4, "resistivity_times_mean_free_path_along_worst_axis_1e-16_ohm_m2": 17.2}, "structure": {"cell": {"a": 4.262, "c": 10.44}, "sites": [["Pd", "1a", 0, 0, 0], ["Pd", "2c", 0, 0, 0.2611], ["Pd", "2d", "1/3", "2/3", 0.1532], ["Pd", "2d", "1/3", "2/3", 0.4194], ["Cu", "2d", "1/3", "2/3", 0.6713], ["Cu", "2d", "1/3", "2/3", 0.9084], ["Zn", "1b", 0, 0, 0.5]], "relaxed_in": "r²SCAN", "starting_structure": "a calculated one from the Alexandria database"}, "ground_state": {"method": "r²SCAN", "program": "dft", "energy_above_hull_meV_per_atom": 40, "magnetic_order": "none"}, "notes_on_the_results": {"notes": ["The plasma frequency is 3.64 eV in the ab plane and 4.80 along c, with a root mean square of 4.06. On their own k-mesh, these sums have 0.40 states per eV and atom at the Fermi level.", "The resistivity times λ is 17.2 × 10⁻¹⁶ Ω m² in the ab plane and 13.4 along c, with a harmonic mean of 15.7."]}, "run_times": {"this_property": ["r²SCAN single point with band energies (12 atoms, 243 k-points, bands at 68 k-points): 31 s on 4 vCPUs (Intel Xeon).", "r²SCAN single point with band energies, 12 runs (12 atoms, 243 k-points): from 12 s (bands at 320 k-points) to 55 s (bands at 551 k-points) on 16 vCPUs, summing to 5.3 min.", "BoltzTraP2, band interpolation and Boltzmann transport, 5 runs (12 atoms, 10 bands): from 9 s (168 irreducible k-points) to 52 s (2,719 irreducible k-points) on 4 vCPUs (AMD EPYC), summing to 98 s.", "Together these used 93 vCPU-minutes."]}}